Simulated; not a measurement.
{"formula": "Zr2N2Se", "space_group": "P-3m1", "property": "electric field gradients and quadrupole couplings", "method": {"name": "r²SCAN", "program": "dft", "known_error": "In our tests on 74 crystals, 83 quadrupole couplings of various elements lay typically 10% from the measured ones, and within 25% four times in five, though small ones can be far off."}, "notes": ["The gradients are for atoms at rest. Vzz is the tensor's principal value of largest size. A coupling is the size of eQVzz/h, for the isotope's tabulated quadrupole moment Q (Stone, IAEA, INDC(NDS)-0833, 2021)."], "caution": "The crystal's structure or ground state is in some doubt; see the notes after the results.", "values": {"sites": {"Zr": {"Vzz_1e21_V_per_m2": 3.28, "asymmetry": 0.0, "isotope": "91Zr", "quadrupole_coupling_size_MHz": 14.0, "highest_NQR_line_MHz": 4.19}, "N": {"Vzz_1e21_V_per_m2": -0.78, "asymmetry": 0.0, "Vzz_axis": "along c (towards a neighbouring Zr)", "isotope": "14N", "quadrupole_coupling_size_MHz": 0.387, "highest_NQR_line_MHz": 0.29}, "Se": {"Vzz_1e21_V_per_m2": 8.46, "asymmetry": 0.0}}}, "structure": {"cell": {"a": 3.649, "c": 6.657}, "sites": [["Zr", "2d", "1/3", "2/3", 0.3045], ["N", "2d", "1/3", "2/3", 0.6306], ["Se", "1a", 0, 0, 0]], "relaxed_in": "r²SCAN", "starting_structure": "a calculated one from the Materials Project"}, "ground_state": {"method": "r²SCAN", "program": "dft", "energy_above_hull_meV_per_atom": 13, "magnetic_order": "none"}, "notes_on_the_results": {"notes": ["By Löwdin's projections, N's p orbital along the axis of Vzz holds 1.42 electrons, and the two across it 1.41 each on average. These counts move charge from anions to cations, so they compare only between sites with like neighbours, and to about 0.03 electron. In our tests an imbalance of under 0.2 electron followed the gradient poorly.", "The remaining notes are on the crystal's structure and ground state.", "The crystal lies 13 meV per atom above another structure of this formula, one from the Materials Project in space group P6_3/mmc.", "At its size, the gap in r²SCAN is typically 20 to 40% too narrow, by our tests, and can be under half the real one."]}, "run_times": {"this_property": ["r²SCAN single point with electric field gradients (5 atoms, 576 k-points): 6 s on 4 vCPUs (AMD EPYC).", "r²SCAN single point (5 atoms, 576 k-points): 6 s on 4 vCPUs (AMD EPYC).", "Together these used 48 vCPU-seconds."]}}